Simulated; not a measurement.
{"formula": "Tl3ZnBr5", "space_group": "I4/mcm", "property": "Bader charges", "method": {"name": "r²SCAN+rVV10, with Bader's analysis of the density", "program": "our DFT code", "known_error": "In our tests on over 100 crystals, our DFT code's and VASP's mean charges of an element differed by 0.01 e in the median, and by about 0.3 e at most, in perchlorates, where our DFT code's match a calculation with all the electrons."}, "notes": ["Sites are numbered by element in the order of the structure's list, and are given only where an element's atoms differ by 0.05 e or more.", "A Bader charge is not an oxidation state: in a salt it's usually smaller, and in an alloy it also counts how the atoms share the space.", "Our own script averages the atoms' charges, and gives any maximum of the density on a bond between two like atoms of a non-metal or metalloid to those atoms.", "The values leave out spin–orbit coupling.", "The remaining notes are on the crystal's structure and ground state.", "Without spin–orbit coupling, the gap in r²SCAN+rVV10 of a halide of Tl or Pb is typically about 10% too narrow.", "With spin–orbit coupling a gap in r²SCAN+rVV10 is usually too narrow, so it needn't be nearer the real one than the gap without."], "structure": {"cell": {"a": 8.547, "c": 15.132}, "sites": [["Tl", "4a", 0, 0, 0.25], ["Tl", "8h", 0.151, 0.651, 0], ["Zn", "4b", 0, 0.5, 0.25], ["Br", "4c", 0, 0, 0], ["Br", "16l", 0.1572, 0.6572, 0.3472]], "relaxed_in": "r²SCAN+rVV10", "starting_structure": "a calculated one from the Alexandria database"}, "values": {"mean_charges_e": {"Tl": 0.7, "Zn": 1.01, "Br": -0.62}, "charges_of_unlike_sites_e": {"Tl1": 0.74, "Tl2": 0.69, "Br1": -0.67, "Br2": -0.61}, "mean_basin_volumes_Å3": {"Tl": 30.1, "Zn": 13.2, "Br": 34.6}}, "ground_state": {"method": "r²SCAN+rVV10", "program": "our DFT code", "energy_above_hull_meV_per_atom": 0, "magnetic_order": "none"}, "run_times": {"this_property": ["Our DFT code, r²SCAN+rVV10 single point with Bader charges (18 atoms, 75 k-points): 61 s on 4 vCPUs (Intel Xeon)."]}}